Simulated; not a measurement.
{"material": "amorphous SiO₂/largely crystalline HfO₂ with an oxide layer of 75% Sr and 25% Tc", "family": "dipole layers between amorphous silica and largely crystalline hafnia", "design": {"dopant": "Tc", "codopant": "Sr", "share": 75}, "added_cations_1e14_per_cm2": {"Sr": 5.44, "Tc": 1.81}, "method": "Learned potentials made this structure. NEP89 quenched the two films, and PET-MAD relaxed them, and then, with every mass set to 25 u, melted the middle of the stack at 5000 K, held it at 3200 K for 4.5 ps, cooled it to 1400 K in 9 ps and then to 100 K, and relaxed it. r²SCAN at 500 eV (PAW, Γ point, dipole correction) then relaxed it for up to 12 steps, towards 0.12 eV/Å. Atoms tagged 0 stayed where the potentials put them, and those tagged 2 moved as one body. The undoped stacks' and crystalline oxides' values were calculated beforehand in the DFT code, with the same PAW files. A threshold shift is the vacuum step of a blank, which is the same stack with a layer of HfO₂, less this stack's. In trials with Tc alone, no chain of bonds joined the silica to the hafnia in 8 of 11 cells. The shift of such a cell is that of two separate faces with the oxide between them, and not of a bonded gate stack.", "check_against_measurements": "This method missed its check: for six elements, differences between mean shifts were 0.32 V off, where 0.25 was allowed and predicting no change gives 0.44. That supports a large change's direction, and not its size. The other quantities are unchecked. Measured with Sr alone, in other stacks: the most negative of five caps of unknown dose (Kirsch et al., Applied Physics Letters, 2008), whose shifts were 0.25 to 0.6 V in size (Sivasubramani et al., VLSI Symposium 2007). No measured shift was compared for Tc.", "limits": "There is no silicon channel, gate metal or fixed charge, and the layer was put at the interface by hand. The potentials have no explicit long-range electrostatics. PET-MAD's energies favour large dipoles more than r²SCAN's do, so it probably exaggerates differences between layers. The slab's free faces can set its gap. The melt's height is fixed by an assumed volume for each oxide, which the added thickness mostly repeats.", "note": "This is one small glass. Its step scatters from glass to glass by 0.6 to 1.2 V, depending on the layer, so only the mean of many is a prediction. A state's shares are as the DFT code divides it among the atoms, and another division would give other shares.", "zero_of_the_shifts": "The blank only adds HfO₂ to HfO₂, which should shift nothing, yet its vacuum step lies 0.26 ± 0.05 V from that of the stack with no layer, for an unknown cause. So the zero of these shifts is unsure by about that much, and those from the blank were mostly more negative than the measured ones.", "threshold_shift_of_all_cells_V": {"mean": -0.883, "standard_error": 0.09, "cells": 110, "mean_from_the_stack_with_no_layer": -0.602}, "r2SCAN": {"vacuum_step_hafnia_less_silica_eV": -0.65, "slab_gap_eV": 0.88, "highest_filled_state_shares": {"O": 0.94, "Si": 0.01, "Hf": 0.01, "Tc": 0.0, "Sr": 0.03}, "lowest_empty_state_shares": {"O": 0.47, "Si": 0.0, "Hf": 0.03, "Tc": 0.49, "Sr": 0.0}, "threshold_shift_V": 0.103, "largest_force_left_eV_per_angstrom": 0.087, "dopants": {"Sr": {"effective_coordination_number": 4.56, "oxygen_bond_angstrom": 2.479, "share_of_its_oxygens_on_Si": 0.73, "share_of_its_oxygens_on_Hf": 0.38}, "Tc": {"effective_coordination_number": 4.58, "oxygen_bond_angstrom": 1.788, "share_of_its_oxygens_on_Si": 0.1, "share_of_its_oxygens_on_Hf": 0.7}}, "Si_O_Si_bridges": 41, "oxygens_on_one_Si": 14, "O_O_bonds": 0}, "structure_from_the_learned_potentials": {"cell_angstrom": [10.5, 10.5, 30.0], "elements": "O O Si Si O O O O O Si O O O Si Si Si O O Si O Si O O Si O Si O Si O O O O O O O Si Si O Si O Si Si Si O O O Si Si O Si O O O O Si O O Si O O O O O O Si O O O O O Si O Hf O O O O Hf Hf Hf O O O O O Hf O Hf O Hf O O O O Hf Hf O O Hf O O O Hf Hf Hf O O O O Hf O O Hf O O Hf Hf O O O O O O O O Hf O Hf O O O O Hf O O O Hf Hf O Hf O O Hf O Tc O Sr O O O Sr Sr O Tc O O O Sr O O Sr O O O Sr", "tags": "010111000101001111101011001110110110000000100001010000011011101101010011221212221111212121112222121211121222112221121122122111121112122122211212111111111111111111111", "positions_angstrom": [[4.548, 9.423, 6.339], [9.802, 3.527, 9.394], [1.286, 8.733, 8.948], [0.603, 2.585, 9.827], [5.544, 3.966, 13.102], [3.675, 0.541, 10.526], [8.358, 1.677, 8.51], [8.595, 7.397, 7.803], [8.01, 4.345, 7.615], [4.039, 6.732, 10.234], [7.079, 8.586, 5.85], [0.25, 1.889, 11.193], [4.397, 6.359, 8.726], [4.321, 5.8, 7.23], [9.287, 10.193, 14.295], [2.569, 6.052, 16.146], [8.976, 8.628, 10.219], [7.797, 7.372, 16.914], [9.372, 5.701, 11.689], [0.946, 1.65, 8.492], [9.357, 7.349, 9.26], [2.76, 8.645, 8.261], [6.011, 1.354, 9.781], [4.578, 4.278, 11.92], [8.089, 6.135, 5.624], [7.242, 4.876, 6.27], [6.96, 8.692, 12.004], [4.414, 1.811, 9.837], [8.755, 1.202, 14.549], [6.336, 0.711, 5.368], [4.19, 8.315, 10.551], [2.499, 6.297, 10.51], [6.229, 2.314, 7.407], [0.378, 1.077, 16.605], [2.93, 4.439, 12.272], [0.662, 1.818, 6.881], [0.393, 9.435, 6.274], [3.767, 2.085, 8.342], [6.037, 2.273, 5.809], [2.039, 2.406, 6.305], [8.977, 3.139, 8.079], [6.831, 1.205, 8.408], [3.174, 9.57, 11.048], [0.237, 0.528, 5.975], [6.647, 10.227, 7.787], [4.456, 2.57, 5.669], [3.451, 2.866, 6.924], [8.502, 8.591, 11.818], [1.895, 8.942, 5.832], [1.884, 4.92, 11.088], [9.952, 2.892, 6.796], [6.951, 3.549, 5.298], [3.434, 4.455, 7.206], [9.718, 8.455, 5.68], [8.378, 7.651, 6.216], [4.497, 3.176, 10.696], [1.76, 3.753, 9.987], [3.227, 8.516, 6.687], [9.262, 9.836, 12.648], [0.505, 5.318, 11.854], [3.105, 9.333, 12.612], [3.613, 6.975, 6.36], [4.904, 5.825, 11.294], [6.85, 6.97, 14.527], [6.135, 9.835, 6.289], [8.977, 6.021, 10.125], [0.512, 7.299, 9.125], [9.307, 7.214, 12.393], [0.296, 9.447, 7.887], [5.799, 5.492, 6.664], [7.235, 8.091, 15.594], [1.66, 9.344, 10.4], [1.407, 0.157, 23.172], [5.242, 8.911, 22.693], [1.146, 7.115, 20.794], [0.038, 0.16, 24.645], [1.019, 3.753, 20.924], [9.244, 1.906, 24.273], [1.406, 7.157, 23.171], [9.244, 8.905, 24.275], [3.933, 6.992, 16.009], [9.749, 3.691, 15.355], [1.603, 6.4, 14.892], [2.608, 9.353, 15.713], [5.287, 7.16, 24.651], [5.304, 8.843, 20.526], [8.099, 0.156, 24.701], [5.32, 5.632, 20.538], [2.519, 1.907, 22.889], [10.148, 5.311, 20.672], [4.896, 7.713, 18.701], [2.292, 1.52, 14.604], [0.039, 7.16, 24.646], [8.098, 3.657, 24.7], [3.991, 8.905, 24.276], [6.655, 7.157, 23.177], [2.032, 6.361, 17.678], [10.491, 5.412, 22.688], [2.608, 0.405, 19.473], [7.767, 1.907, 22.889], [0.36, 10.002, 14.666], [6.505, 0.091, 21.097], [7.813, 3.78, 18.954], [1.406, 3.657, 23.172], [9.087, 2.304, 16.425], [8.098, 7.156, 24.702], [5.287, 0.159, 24.65], [7.768, 5.408, 22.888], [8.397, 9.078, 15.019], [5.296, 1.736, 20.614], [7.769, 8.906, 22.889], [5.287, 3.659, 24.652], [3.991, 5.406, 24.278], [3.828, 2.09, 19.407], [6.823, 5.553, 19.109], [3.992, 1.906, 24.278], [4.291, 8.605, 17.042], [6.443, 7.223, 21.139], [10.492, 8.911, 22.689], [5.241, 5.412, 22.694], [2.749, 9.071, 18.608], [0.038, 3.658, 24.644], [2.846, 3.658, 24.7], [3.619, 5.285, 19.609], [8.93, 3.665, 20.751], [10.286, 2.034, 20.351], [7.416, 8.852, 19.462], [6.656, 0.156, 23.178], [6.045, 3.693, 20.935], [8.104, 0.253, 17.414], [9.087, 7.09, 20.815], [2.847, 0.156, 24.7], [2.707, 7.114, 19.455], [10.491, 1.912, 22.687], [2.52, 8.907, 22.885], [1.078, 10.492, 20.918], [9.243, 5.407, 24.274], [6.655, 3.657, 23.177], [5.24, 1.912, 22.694], [8.359, 7.063, 18.745], [3.993, 10.488, 20.862], [2.846, 7.156, 24.699], [10.131, 8.847, 20.534], [2.519, 5.407, 22.887], [1.828, 0.457, 15.834], [5.648, 10.332, 18.671], [5.147, 7.924, 13.188], [7.49, 3.388, 16.96], [1.21, 1.757, 19.07], [6.976, 1.873, 19.35], [8.596, 2.083, 12.037], [1.334, 4.024, 14.258], [3.933, 7.412, 21.011], [7.434, 0.088, 18.95], [9.034, 0.221, 20.095], [8.585, 4.529, 12.402], [9.986, 8.316, 18.703], [1.134, 8.127, 13.394], [2.869, 0.863, 17.189], [9.448, 2.576, 18.474], [7.312, 4.688, 14.656], [9.416, 5.324, 18.766], [5.891, 9.0, 15.92], [2.832, 4.455, 16.072], [2.411, 3.708, 18.299]]}, "structure_after_r2SCAN": {"cell_angstrom": [10.5, 10.5, 30.0], "elements": "O O Si Si O O O O O Si O O O Si Si Si O O Si O Si O O Si O Si O Si O O O O O O O Si Si O Si O Si Si Si O O O Si Si O Si O O O O Si O O Si O O O O O O Si O O O O O Si O Hf O O O O Hf Hf Hf O O O O O Hf O Hf O Hf O O O O Hf Hf O O Hf O O O Hf Hf Hf O O O O Hf O O Hf O O Hf Hf O O O O O O O O Hf O Hf O O O O Hf O O O Hf Hf O Hf O O Hf O Tc O Sr O O O Sr Sr O Tc O O O Sr O O Sr O O O Sr", "tags": "010111000101001111101011001110110110000000100001010000011011101101010011221212221111212121112222121211121222112221121122122111121112122122211212111111111111111111111", "positions_angstrom": [[4.548, 9.423, 6.339], [9.788, 3.5, 9.408], [1.286, 8.733, 8.948], [0.639, 2.619, 9.81], [5.49, 3.943, 13.058], [3.665, 0.572, 10.516], [8.358, 1.677, 8.51], [8.595, 7.397, 7.803], [8.01, 4.345, 7.615], [4.033, 6.769, 10.217], [7.079, 8.586, 5.85], [0.356, 1.97, 11.216], [4.397, 6.359, 8.726], [4.321, 5.8, 7.23], [9.204, 10.119, 14.153], [2.526, 5.928, 15.808], [8.943, 8.612, 10.157], [7.694, 7.162, 16.645], [9.329, 5.672, 11.62], [0.946, 1.65, 8.492], [9.356, 7.332, 9.237], [2.76, 8.645, 8.261], [6.013, 1.36, 9.78], [4.544, 4.294, 11.877], [8.089, 6.135, 5.624], [7.242, 4.876, 6.27], [6.852, 8.641, 11.856], [4.419, 1.827, 9.825], [8.689, 1.132, 14.39], [6.336, 0.711, 5.368], [4.172, 8.353, 10.522], [2.483, 6.37, 10.502], [6.229, 2.314, 7.407], [0.31, 1.013, 16.39], [2.892, 4.442, 12.184], [0.662, 1.818, 6.881], [0.393, 9.435, 6.274], [3.767, 2.085, 8.342], [6.037, 2.273, 5.809], [2.039, 2.406, 6.305], [8.977, 3.139, 8.079], [6.831, 1.205, 8.408], [3.16, 9.606, 11.029], [0.237, 0.528, 5.975], [6.647, 10.227, 7.787], [4.456, 2.57, 5.669], [3.451, 2.866, 6.924], [8.396, 8.54, 11.72], [1.895, 8.942, 5.832], [1.864, 4.968, 11.012], [9.952, 2.892, 6.796], [6.951, 3.549, 5.298], [3.434, 4.455, 7.206], [9.718, 8.455, 5.68], [8.378, 7.651, 6.216], [4.497, 3.21, 10.641], [1.755, 3.832, 9.875], [3.227, 8.516, 6.687], [9.146, 9.802, 12.52], [0.469, 5.333, 11.753], [3.07, 9.361, 12.584], [3.613, 6.975, 6.36], [4.876, 5.847, 11.279], [6.832, 6.933, 14.244], [6.135, 9.835, 6.289], [8.946, 5.99, 10.056], [0.512, 7.299, 9.125], [9.216, 7.18, 12.313], [0.296, 9.447, 7.887], [5.799, 5.492, 6.664], [7.163, 7.991, 15.381], [1.642, 9.37, 10.387], [1.303, 0.024, 22.888], [5.138, 8.778, 22.409], [1.031, 6.996, 20.508], [-0.066, 0.027, 24.361], [0.906, 3.624, 20.634], [9.14, 1.773, 23.988], [1.302, 7.024, 22.887], [9.14, 8.772, 23.991], [3.895, 6.869, 15.63], [9.666, 3.628, 15.233], [1.538, 6.265, 14.578], [2.501, 9.209, 15.477], [5.183, 7.027, 24.367], [5.151, 8.699, 20.258], [7.994, 0.023, 24.417], [5.199, 5.507, 20.26], [2.415, 1.774, 22.604], [10.026, 5.141, 20.418], [4.753, 7.579, 18.425], [2.215, 1.402, 14.397], [-0.065, 7.026, 24.362], [7.994, 3.524, 24.415], [3.887, 8.772, 23.992], [6.551, 7.024, 22.893], [2.022, 6.326, 17.331], [10.387, 5.279, 22.404], [2.512, 0.294, 19.19], [7.663, 1.774, 22.605], [0.279, 9.905, 14.494], [6.412, -0.068, 20.772], [7.671, 3.645, 18.746], [1.302, 3.524, 22.888], [8.976, 2.207, 16.245], [7.994, 7.023, 24.418], [5.183, 0.026, 24.366], [7.663, 5.275, 22.604], [8.322, 9.034, 14.92], [5.185, 1.615, 20.34], [7.665, 8.773, 22.605], [5.183, 3.526, 24.367], [3.887, 5.273, 23.993], [3.737, 1.986, 19.131], [6.71, 5.431, 18.847], [3.888, 1.772, 23.994], [4.14, 8.459, 16.751], [6.319, 7.105, 20.846], [10.388, 8.778, 22.405], [5.137, 5.278, 22.41], [2.632, 8.948, 18.364], [-0.066, 3.525, 24.36], [2.742, 3.524, 24.415], [3.499, 5.157, 19.327], [8.811, 3.518, 20.532], [10.184, 1.878, 20.094], [7.289, 8.677, 19.092], [6.552, 0.023, 22.894], [5.947, 3.57, 20.636], [7.987, 0.202, 17.227], [8.974, 6.961, 20.53], [2.742, 0.023, 24.416], [2.589, 6.982, 19.17], [10.387, 1.778, 22.402], [2.416, 8.774, 22.601], [0.975, 10.362, 20.634], [9.139, 5.274, 23.99], [6.551, 3.524, 22.893], [5.136, 1.779, 22.409], [8.282, 6.89, 18.477], [3.891, 10.376, 20.586], [2.742, 7.023, 24.414], [10.066, 8.699, 20.258], [2.415, 5.274, 22.603], [1.733, 0.336, 15.617], [5.506, 10.203, 18.376], [5.035, 7.896, 13.121], [7.356, 3.263, 16.763], [1.115, 1.641, 18.809], [6.852, 1.743, 19.089], [8.614, 2.051, 11.916], [1.201, 3.859, 14.022], [3.795, 7.274, 20.741], [7.269, -0.073, 18.739], [8.916, 0.062, 19.821], [8.577, 4.477, 12.328], [9.878, 8.171, 18.421], [1.085, 8.061, 13.183], [2.804, 0.719, 16.968], [9.33, 2.447, 18.27], [7.268, 4.667, 14.566], [9.305, 5.149, 18.505], [5.796, 8.866, 15.721], [2.753, 4.331, 15.788], [2.313, 3.58, 18.005]]}, "run_times": ["melt and quench of 2 cells with the learned potential PET-MAD, 64 runs (165 atoms): 2,570 to 5,866 s each on 4 vCPUs (AMD EPYC, Intel Xeon).", "r²SCAN relaxation, 127 runs (165 atoms): 171 to 1,228 s each on 16 vCPUs (AMD EPYC, Intel Xeon).", "HSE06 single point, 4 runs (165 atoms): 699 to 2,235 s each on 16 vCPUs (AMD EPYC, Intel Xeon)."]}